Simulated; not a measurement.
{"formula": "FeF4", "space_group": "P2_1/c", "property": "effective masses", "method": {"name": "r²SCAN+U+rVV10 without spin–orbit coupling or phonons, as the bare bands' conductivity masses, averaged over each edge's carriers at 300 K", "program": "The DFT code and BoltzTraP2 26.3.1"}, "notes": ["The layers lie in the bc plane.", "A carrier's mass is the harmonic mean over directions.", "The distance to the next band is the least at one k-point, among the states within 0.1 eV of the edge.", "The moments are held in their order, which a real crystal may have lost at 300 K. Another order, even of nearly the same energy, can halve or double a heavy mass.", "Values are capped at 50 mₑ. A heavier mass is only rough, and the interpolation's noise can make it far too light.", "These masses can depend strongly on the U, and with the same U two codes differed by a quarter in one of our tests. Real carriers in such a crystal may hop as small polarons, which are left out.", "The remaining notes are on the crystal's structure and ground state.", "In our tests on five chlorides and bromides, the gap in r²SCAN with a U was up to 1.5 eV too narrow. We have tested no fluoride, whose gap may be several eV too narrow.", "r²SCAN+U+rVV10 can choose the wrong magnetic order, or give one to a crystal that really has none."], "caution": "Some of these results are doubtful; see the notes after them.", "structure": {"cell": {"a": 5.21, "b": 4.844, "c": 5.301, "beta": 117.88}, "sites": [["Fe", "2a", 0, 0, 0], ["F", "4e", 0.125, 0.1912, 0.3479], ["F", "4e", 0.3374, 0.644, 0.6275]], "relaxed_in": "r²SCAN+U+rVV10 (U = 2.5 eV on Fe)", "starting_structure": "a calculated one from the Open Quantum Materials Database"}, "values": {"electron_mass_mₑ": 3.5, "electron_masses_by_direction_mₑ": {"at 2° from c": 2.4, "along b": 2.8, "at 2° from the normal to the bc plane": 13}, "electron_mass_within_layers_mₑ": 2.6, "electron_density_of_states_mass_mₑ": 4.8, "effective_density_of_conduction_states_at_300_K_per_cm3": 2.7e+20, "distance_to_the_next_conduction_band_of_its_spin_eV": 0.0, "hole_mass_mₑ": 6.8, "hole_masses_by_direction_mₑ": {"along c": 4.5, "along b": 4.8, "normal to the bc plane": "over 50"}, "hole_mass_within_layers_mₑ": 4.6, "hole_density_of_states_mass_mₑ": 11, "effective_density_of_valence_states_at_300_K_per_cm3": 8.6e+20, "distance_to_the_next_valence_band_of_its_spin_eV": 0.0}, "ground_state": {"method": "r²SCAN+U+rVV10", "program": "dft", "energy_above_hull_meV_per_atom": 27, "magnetic_order": "antiferromagnetic"}, "notes_on_the_results": {"notes": ["Holes: 4.45 mₑ along c, 4.79 along b and 91 normal to the bc plane, with a harmonic mean of 6.75. Within the layers the mass runs from 4.45 mₑ along c to 4.79 along b, with a harmonic mean of 4.62. Their density-of-states mass, with all bands and valleys, is 10.6 mₑ. Two bands of one spin meet at the edge.", "The gap of these bands, 1.76 eV, is well under HSE06's, 3.17, but HSE06 can overstate the gaps of such compounds, so either may be the nearer.", "The magnetic cell is twice as large as the crystal's primitive cell. That folds the bands, so the next band can be the same one, brought from another wavevector."], "on_the_method": {"known_error": "We have no test on magnets or on bands as narrow as its electrons' and holes', whose masses depend strongly on the functional and the U, and whose real carriers often hop as small polarons."}}, "run_times": {"this_property": ["r²SCAN+U+rVV10 single point with band energies, 6 runs (20 atoms, 168 k-points, spin-polarised): from 14 s (bands at 1 k-point) to 58 s (bands at 299 k-points) on 16 vCPUs (AMD EPYC), summing to 3.2 min.", "BoltzTraP2, band interpolation and Boltzmann transport (20 atoms, 14 bands, 421 irreducible k-points): 7 s on 4 vCPUs (AMD EPYC).", "Together these used 52 vCPU-minutes."]}}